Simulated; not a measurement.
{"formula": "TiVRh2", "space_group": "Amm2", "property": "plasma frequency and Fermi velocity", "method": {"name": "r²SCAN", "program": "The DFT code and BoltzTraP2 26.3.1", "known_error": "In our tests on 28 metals, its plasma frequencies missed the measured ones by 13% in the median and were mostly too high, most of all in the magnets Fe and FeSn, at 1.7 and 2.6 times the measured."}, "notes": ["BoltzTraP2 interpolated the bands from 762 irreducible k-points. The sums over the Fermi surface are at 300 K, without spin–orbit coupling. The plasma frequency is Drude's, unscreened. All electrons are taken to have one mean free path λ, which isn't calculated. Correlations that make electrons heavier are left out.", "These are the figures of the magnetic order that is given, and can change much with that order.", "The remaining notes are on the crystal's structure and ground state.", "r²SCAN can give a metal moments that are too large, or that the real one lacks, and can choose the wrong order."], "values": {"plasma_frequency_eV": 3.32, "rms_fermi_velocity_1e5_m_per_s": 3.42, "resistivity_times_mean_free_path_1e-16_ohm_m2": 18.1, "lowest_plasma_frequency_eV": 2.76, "highest_plasma_frequency_eV": 4.16, "resistivity_times_mean_free_path_along_best_axis_1e-16_ohm_m2": 12.4, "resistivity_times_mean_free_path_along_worst_axis_1e-16_ohm_m2": 26.2}, "structure": {"cell": {"a": 2.865, "b": 6.75, "c": 5.848}, "sites": [["Ti", "2a", 0, 0, 0], ["V", "2a", 0, 0, 0.4381], ["Rh", "4e", 0.5, 0.2191, 0.7208]], "relaxed_in": "r²SCAN", "starting_structure": "a calculated one from the Open Quantum Materials Database"}, "ground_state": {"method": "r²SCAN", "program": "dft", "energy_above_hull_meV_per_atom": 41, "magnetic_order": "antiferromagnetic"}, "notes_on_the_results": {"notes": ["The plasma frequency is 4.16 eV along a, 2.86 along b and 2.76 along c, with a root mean square of 3.32. On their own k-mesh, these sums have 0.51 states per eV and atom at the Fermi level.", "The resistivity times λ is 12.4 × 10⁻¹⁶ Ω m² along a, 21.1 along b and 26.2 along c, with a harmonic mean of 18.1."]}, "run_times": {"this_property": ["r²SCAN single point with band energies, 6 runs (8 atoms, 2,048 k-points, spin-polarised): from 26 s (bands at 320 k-points) to 44 s (bands at 381 k-points) on 16 vCPUs (AMD EPYC), summing to 3.7 min.", "BoltzTraP2, band interpolation and Boltzmann transport, 3 runs (8 atoms, 14 bands): from 6 s (126 irreducible k-points) to 8 s (762 irreducible k-points) on 4 vCPUs (AMD EPYC), summing to 21 s.", "Together these used 60 vCPU-minutes."]}}